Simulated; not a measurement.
{"formula": "SrSn2Se4", "space_group": "I222", "property": "band gap under pressure", "method": {"name": "r²SCAN+rVV10, from cells of slightly less and more volume with the shape and atoms relaxed, at 0 K", "program": "dft", "known_error": "In our tests of r²SCAN on nine mostly stiff crystals without moments, the gap's dE/d ln V was on average 1.0 eV from the measured one and its dE/dP 7 meV per GPa, though a soft crystal's error per GPa can be many times that."}, "notes": ["The slopes leave out spin–orbit coupling, which can change them.", "The remaining notes are on the crystal's structure and ground state.", "The gap in r²SCAN+rVV10 is typically 20 to 30% too narrow, by our tests."], "caution": "Some of these results are doubtful; see the notes after them.", "values": {"gap_slope_with_pressure_meV_per_GPa": -78.6, "gap_slope_with_log_volume_eV": 1.93, "least_direct_gap_slope_with_log_volume_eV": 0.6, "hydrostatic_bulk_modulus_GPa": 24.6}, "structure": {"cell": {"a": 7.185, "b": 7.503, "c": 7.637}, "sites": [["Sr", "2a", 0, 0, 0], ["Sn", "2c", 0, 0, 0.5], ["Sn", "2d", 0, 0.5, 0], ["Se", "8k", 0.2069, 0.1957, 0.6905]], "relaxed_in": "r²SCAN+rVV10", "starting_structure": "a calculated one from the Alexandria database"}, "ground_state": {"method": "r²SCAN+rVV10", "program": "dft", "energy_above_hull_meV_per_atom": 116, "band_gap_eV": 1.11, "band_gap_with_spin_orbit_eV": 1.09, "magnetic_order": "none"}, "notes_on_the_results": {"notes": ["With 2% less and more volume (steps of 0.02 in ln V), and the shape and atoms relaxed, the pressure changes by +0.52 and −0.46 GPa, which is a bulk modulus of 24.6 GPa. Each 1% of volume changes a by 0.12%, b by 0.65% and c by 0.23%.", "The r²SCAN+rVV10 gap changes by −37 meV when squeezed and by +40 meV when stretched, so dE/d ln V is 1.93 eV and dE/dP is −78.6 meV per GPa.", "The least direct gap changes by −9 meV when squeezed and by +15 meV when stretched, so its dE/d ln V is 0.60 eV and its dE/dP is −24.3 meV per GPa. The two sides differ, so that slope is rough.", "A small strain leads to a lower energy, so the structure may be unstable, and these results are for it with its symmetry kept.", "A slope of under 1 eV in the volume is within the method's error, so even its sign is unsure.", "The remaining notes are on the crystal's structure and ground state.", "The crystal's relaxation began in space group C2 with 7 atoms in the primitive cell, and ended within 0.03 Å of the higher symmetry of space group I222.", "Another structure of this formula, in space group Fdd2, lies 69 meV per atom below the crystal."]}, "run_times": {"this_property": ["r²SCAN+rVV10 relaxation in a fixed cell, 7 runs (7 atoms, 192 k-points): from 8 s (1 step) to 35 s (7 steps) on 16 vCPUs, summing to 2.4 min.", "r²SCAN+rVV10 single point with band energies, 3 runs (7 atoms, 45 k-points, bands at 62 k-points): 35 to 52 s each on 4 vCPUs (Intel Xeon), summing to 2.0 min.", "Together these used 47 vCPU-minutes."]}}